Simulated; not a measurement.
{"formula": "Sr2PdTeO6", "space_group": "C2/m", "property": "effective masses", "method": {"name": "r²SCAN without spin–orbit coupling or phonons, as the bare bands' conductivity masses, averaged over each edge's carriers at 300 K", "program": "The DFT code and BoltzTraP2 26.3.1"}, "notes": ["A carrier's mass is the harmonic mean over directions.", "The distance to the next band is the least at one k-point, among the states within 0.1 eV of the edge.", "Values are capped at 50 mₑ. A heavier mass is only rough, and the interpolation's noise can make it far too light.", "Coordinates of k are in the reciprocal axes of the conventional cell.", "The remaining notes are on the crystal's structure and ground state.", "In our tests on compounds of Rh, Ir, Pd, Pt or Au with oxygen or a halogen, the gap in r²SCAN was typically 30 to 50% narrower than HSE06's, which may itself be too wide."], "caution": "Some of these results are doubtful; see the notes after them.", "values": {"electron_mass_mₑ": 2.7, "electron_masses_by_direction_mₑ": {"along b": 1.3, "along c": 3.3, "normal to the bc plane": "over 50"}, "electron_density_of_states_mass_mₑ": 5.9, "effective_density_of_conduction_states_at_300_K_per_cm3": 3.6e+20, "conduction_bottom_at": "near k = (0, 0.51, 0.5)", "distance_to_the_next_conduction_band_eV": 2.24, "hole_mass_mₑ": 3.1, "hole_masses_by_direction_mₑ": {"along b": 1.7, "along c": 2.6, "normal to the bc plane": "over 50"}, "hole_density_of_states_mass_mₑ": 6.7, "effective_density_of_valence_states_at_300_K_per_cm3": 4.3e+20, "valence_top_at": "zone-boundary point k = (0.5, 0.5, −0.5)", "distance_to_the_next_valence_band_eV": 0.34}, "structure": {"cell": {"a": 10.762, "b": 5.406, "c": 5.052, "beta": 109.76}, "sites": [["Sr", "4i", 0.2309, 0, 0.7158], ["Pd", "2a", 0, 0, 0], ["Te", "2d", 0, 0.5, 0.5], ["O", "4i", 0.3263, 0, 0.2307], ["O", "8j", 0.0715, 0.2494, 0.3115]], "relaxed_in": "r²SCAN", "starting_structure": "a calculated one from the Alexandria database"}, "ground_state": {"method": "r²SCAN", "program": "dft", "energy_above_hull_meV_per_atom": 14, "magnetic_order": "none"}, "notes_on_the_results": {"notes": ["Electrons, whose edge lies at a point near k = (0, 0.51, 0.5): 1.27 mₑ along b, 3.28 along c and 76 normal to the bc plane, with a harmonic mean of 2.71. Their density-of-states mass, with all bands and valleys, is 5.86 mₑ. At the edge's own wavevector, the next band lies 2.93 eV higher. Among the states within 0.1 eV of the edge, that vertical distance falls to about 2.24 eV.", "The valence band comes within 0.02 eV of its top at a point near k = (0, 0.51, 0.5) too.", "Holes, whose edge lies at the zone-boundary point k = (0.5, 0.5, −0.5): 1.73 mₑ along b, 2.62 along c and 220 normal to the bc plane, with a harmonic mean of 3.11. Their band comes within 0.02 eV of that edge at a point near k = (0, 0.51, 0.5), where the gap counts as direct. Their density-of-states mass, with all bands and valleys, is 6.69 mₑ. At the edge's own wavevector, the next band lies 0.39 eV lower. Among the states within 0.1 eV of the edge, that vertical distance falls to about 0.34 eV.", "The gap of these bands, 1.74 eV, is well under HSE06's with spin–orbit coupling, 3.23, so their edges may be other states than the real ones, or have other shapes."], "on_the_method": {"known_error": "We have no test on bands as narrow as its holes', whose masses depend strongly on the functional, and whose real carriers often hop as small polarons."}}, "run_times": {"this_property": ["r²SCAN single point with band energies, 2 runs (10 atoms, 72 k-points): 9 s (bands at 1 k-point) and 18 s (bands at 112 k-points) on 4 vCPUs (AMD EPYC).", "r²SCAN single point with band energies, 4 runs (10 atoms, 72 k-points): from 8 s (bands at 260 k-points) to 15 s (bands at 320 k-points) on 16 vCPUs (AMD EPYC), summing to 43 s.", "BoltzTraP2, band interpolation and Boltzmann transport (10 atoms, 3 bands, 633 irreducible k-points): 7 s on 4 vCPUs (AMD EPYC).", "Together these used 14 vCPU-minutes."]}}